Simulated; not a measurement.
{"formula": "KZnCrTe3", "space_group": "P2_1/m", "property": "band gap", "method": {"name": "HSE06, without phonons or spin–orbit coupling, but for the values that name the coupling", "program": "dft", "known_error": "In our tests on 44 magnetic insulators of 3d metals, HSE06 missed the measured gap, mostly an edge of absorption, by 0.7 eV on average, and was usually too wide."}, "notes": ["The least direct gap is taken within one spin.", "HSE06 can open a false gap in a magnetic chalcogenide, pnictide or intermetallic compound of V, Cr, Fe, Co or Ni that is really a metal, or make a real gap far too wide: in one of our tests three times the measured one.", "That is with the moments along c, and is only an estimate, since a magnet's band edges may be other states in the two methods.", "Coordinates of k are in the reciprocal axes of the conventional cell.", "The remaining notes are on the crystal's structure and ground state.", "r²SCAN+rVV10 can choose the wrong magnetic order, or give one to a crystal that really has none."], "caution": "The crystal's structure or ground state is in some doubt; see the notes after the results.", "structure": {"cell": {"a": 8.975, "b": 4.143, "c": 10.083, "beta": 109.26}, "sites": [["K", "2e", 0.2131, 0.25, 0.2483], ["Zn", "2e", 0.0775, 0.25, 0.6016], ["Cr", "2e", 0.6686, 0.25, 0.1431], ["Te", "2e", 0.1235, 0.25, 0.8679], ["Te", "2e", 0.5353, 0.25, 0.8587], ["Te", "2e", 0.7617, 0.25, 0.4496]], "relaxed_in": "r²SCAN+rVV10", "starting_structure": "a calculated one from the Alexandria database"}, "values": {"band_gap_eV": 0.82, "gap_type": "indirect", "valence_top_at": "Γ", "conduction_bottom_at": "zone-boundary point k = (0, 0, 0.5)", "least_direct_gap_eV": 1.02, "least_direct_gap_at": "zone-boundary point k = (0, 0, 0.5)", "band_gap_with_spin_orbit_eV": 0.61}, "ground_state": {"method": "r²SCAN+rVV10", "program": "dft", "energy_above_hull_meV_per_atom": 25, "band_gap_eV": 0.6, "band_gap_with_spin_orbit_eV": 0.39, "magnetic_order": "ferromagnetic", "kind_of_order_is_decided_in_this_method": false}, "notes_on_the_results": {"notes": ["Both edges belong to the majority spin.", "The gap with spin–orbit coupling is HSE06's, less the 0.21 eV that the coupling takes from the gap in r²SCAN+rVV10 on this structure.", "The remaining notes are on the crystal's structure and ground state.", "The magnetic order is undecided, since the lowest states are too close to rank with confidence.", "The gap depends on the order: in r²SCAN+rVV10 and on the same k-points, another state, with opposed spins and no net moment, has a gap that is 0.11 eV wider."]}, "run_times": {"this_property": ["HSE06 single point with band energies, 2 runs (12 atoms, 30 k-points, bands at 6 k-points, spin-polarised): 93 s to 2.4 min each on 16 vCPUs (Intel Xeon).", "PBEsol+U single point, 6 runs (12 atoms, 12 k-points, spin-polarised): 7 to 20 s each on 4 vCPUs (Intel Xeon), summing to 85 s.", "PBEsol+U search for the lowest filling of the orbitals (12 atoms, 12 k-points, spin-polarised, light settings): 13 s on 4 vCPUs (Intel Xeon).", "Together these used 69 vCPU-minutes."]}}